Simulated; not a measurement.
{"formula": "Tb3AlC", "space_group": "Pm-3m", "property": "Bader charges", "method": {"name": "r²SCAN, with Bader's analysis of the density", "program": "our DFT code", "known_error": "In our tests on ten compounds of lanthanides with 4f in the core, our DFT code's charge on the lanthanide was 0.03 to 0.08 e higher than VASP's, and no other element's differed by more."}, "notes": ["A Bader charge is not an oxidation state: in a salt it's usually smaller, and in an alloy it also counts how the atoms share the space.", "Our own script averages the atoms' charges, and gives any maximum of the density on a bond between two like atoms of a non-metal or metalloid to those atoms.", "Electrons between the atoms, as in an electride, count as an atom's unless the density has a maximum there.", "The remaining notes are on the crystal's structure and ground state.", "Tb is calculated as trivalent, with its 4f electrons held in the core, so their moment and levels are left out. Its PAW file is pslibrary's, regenerated with an added f projector that was set by agreement with VASP."], "caution": "The crystal's structure or ground state is in some doubt; see the notes after the results.", "structure": {"cell": {"a": 4.905}, "sites": [["Tb", "3c", 0, 0.5, 0.5], ["Al", "1a", 0, 0, 0], ["C", "1b", 0.5, 0.5, 0.5]], "relaxed_in": "r²SCAN", "starting_structure": "a calculated one from the Materials Project"}, "values": {"mean_charges_e": {"Tb": 1.43, "Al": -2.09, "C": -2.19}, "mean_basin_volumes_Å3": {"Tb": 19.5, "Al": 41.9, "C": 17.6}}, "ground_state": {"method": "r²SCAN", "program": "our DFT code", "energy_above_hull_meV_per_atom": 0, "magnetic_order_without_4f_moments": "none"}, "notes_on_the_results": {"notes": ["The remaining notes are on the crystal's structure and ground state.", "Learned potentials relaxed some other structures of this formula and put them higher, and DFT didn't calculate them, so one may still be lower.", "The ground state's bands, in r²SCAN, touch or overlap only slightly, and that functional can close a real gap."]}, "run_times": {"this_property": ["Our DFT code, r²SCAN single point with Bader charges (5 atoms, 686 k-points): 6 s on 4 vCPUs (AMD EPYC)."]}}